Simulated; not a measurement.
{"formula": "Rb3AcTh2Te6", "space_group": "C2/m", "property": "Bader charges", "method": {"name": "r²SCAN+rVV10, with Bader's analysis of the density", "program": "our DFT code", "known_error": "In our tests on over 100 crystals, our DFT code's and VASP's mean charges of an element differed by 0.01 e in the median, and by about 0.3 e at most, in perchlorates, where our DFT code's match a calculation with all the electrons."}, "notes": ["A Bader charge is not an oxidation state: in a salt it's usually smaller, and in an alloy it also counts how the atoms share the space.", "Our own script averages the atoms' charges, and gives any maximum of the density on a bond between two like atoms of a non-metal or metalloid to those atoms.", "Electrons between the atoms, as in an electride, count as an atom's unless the density has a maximum there.", "The values leave out spin–orbit coupling."], "structure": {"cell": {"a": 7.96, "b": 13.794, "c": 8.981, "beta": 107.22}, "sites": [["Rb", "2a", 0, 0, 0], ["Rb", "4g", 0, 0.3386, 0], ["Ac", "2d", 0, 0.5, 0.5], ["Th", "4h", 0, 0.1676, 0.5], ["Te", "4i", 0.2225, 0, 0.7132], ["Te", "8j", 0.2465, 0.3261, 0.7161]], "relaxed_in": "r²SCAN+rVV10", "starting_structure": "a calculated one from the Alexandria database"}, "values": {"mean_charges_e": {"Rb": 0.77, "Ac": 1.78, "Th": 1.92, "Te": -1.32}, "mean_basin_volumes_Å3": {"Rb": 29.6, "Ac": 28.3, "Th": 25.8, "Te": 50.4}}, "ground_state": {"method": "r²SCAN+rVV10", "program": "our DFT code", "energy_above_hull_meV_per_atom": 44, "magnetic_order": "none"}, "run_times": {"this_property": ["Our DFT code, r²SCAN+rVV10 single point with Bader charges (12 atoms, 200 k-points): 54 s on 16 vCPUs (Intel Xeon)."]}}